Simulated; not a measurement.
{"formula": "BiInSn2Se5", "space_group": "Cmc2_1", "property": "refractive index and optical absorption", "method": {"name": "r²SCAN+rVV10 by independent particles, moved to HSE06's gap, without excitons, local fields, phonons or spin–orbit coupling", "program": "dft", "known_error": "In our tests on 54 crystals with direct gaps over 1.2 eV, it missed the refractive index measured below the gap by 3% on average, while Abbe numbers were about a quarter too high, and absorption near the edge was often only half the measured."}, "notes": ["Local fields would lower the index and the absorption most for light polarised perpendicular to its layers. In our tests on four layered semiconductors, that index less the one within the layers was 0.2 to 0.6 too high, so a large birefringence may be half the real one, and a small one many times too small or of the wrong sign. If p, d or f levels of Bi form a band edge, spin–orbit coupling mixes them, which can shrink the spread between polarisations.", "The onsets share the error of HSE06's gap. In our tests on 56 compounds of Tl, Pb or Bi, HSE06 without spin–orbit coupling missed the measured gap by 0.5 eV on average, and was usually too wide.", "Coordinates of k are in the reciprocal axes of the conventional cell.", "The remaining notes are on the crystal's structure and ground state.", "Without spin–orbit coupling, the gap in r²SCAN+rVV10 of a compound of Pb, Bi or Po can be far wider than the real one, as it is in PbTe and Bi₂Te₃.", "With spin–orbit coupling a gap in r²SCAN+rVV10 is usually too narrow, so it needn't be nearer the real one than the gap without."], "caution": "Some of these results are doubtful; see the notes after them.", "values": {"refractive_index_at_long_wavelengths": 3.63, "electronic_permittivity": 13.2, "refractive_index_at_589_nm": 5.15, "refractive_index_at_589_nm_by_polarisation": {"along a": 5.59, "along b": 4.38, "along c": 5.42}, "birefringence_at_long_wavelengths": 0.356, "birefringence_at_589_nm": 1.213, "abbe_number": null, "onset_of_direct_absorption_at_1_per_μm_eV": 1.53, "onset_above_band_gap_eV": 0.1, "onset_of_direct_absorption_at_10_per_μm_eV": 2.0, "direct_absorption_at_589_nm_per_μm": 17, "efficiency_of_an_ideal_solar_cell_0.5_μm_thick_by_direct_absorption_percent": 28.8}, "structure": {"cell": {"a": 4.088, "b": 18.462, "c": 13.318}, "sites": [["Bi", "4a", 0, 0.2007, 0], ["In", "4a", 0, 0.4545, 0.4041], ["Sn", "4a", 0, 0.1284, 0.2946], ["Sn", "4a", 0, 0.1374, 0.6451], ["Se", "4a", 0, 0.0351, 0.0236], ["Se", "4a", 0, 0.2902, 0.6595], ["Se", "4a", 0, 0.3172, 0.3458], ["Se", "4a", 0, 0.3547, 0.9999], ["Se", "4a", 0, 0.4714, 0.7431]], "relaxed_in": "r²SCAN+rVV10", "starting_structure": "a calculated one from the Alexandria database"}, "ground_state": {"method": "r²SCAN+rVV10", "program": "dft", "energy_above_hull_meV_per_atom": 29, "magnetic_order": "none"}, "notes_on_the_results": {"notes": ["Every transition is moved up by 0.25 eV, which makes the least direct gap 1.52 eV, as in HSE06. The band gap in HSE06 is 1.43 eV, and without phonons nothing is absorbed between the two.", "The transition across r²SCAN+rVV10's least direct gap, at a point near k = (0, 0.27, 0.31), is allowed: its Kane energy 2|p|²/m is 1.11 eV, as a mean over polarisations (0.00 along a, 0.07 along b and 3.3 along c).", "Some polarisation reaches 1 per μm at 1.52 eV, and at 1.67 eV all of them do, a spread of 0.15 eV. By axis, it is first reached at 1.67 eV along a, 1.62 eV along b and 1.52 eV along c.", "Up to 9 eV, the mean ε₂, smoothed by 0.1 eV, has a peak of 21 at 3.3 eV.", "Light of 589 nm lies above the direct gap, so the index there is the real part of a complex one, which we haven't tested and which can change fast with the wavelength. The mean index doesn't rise from 656 nm to 486, where it is 4.68 and 4.43, so it has no Abbe number.", "Sunlight (AM1.5G) offers 31.7 mA/cm² above the band gap of 1.43 eV, of which a film 500 nm thick on a mirror, with no reflection at its front, absorbs 27.7 by direct transitions. With only the radiative loss of a perfect absorber with that gap, a film's efficiency would be 28.8%.", "Spin–orbit coupling, which is left out, narrows the least direct gap by 0.37 eV, and may move the onsets by as much. A solar cell's efficiency could be far from this one.", "The remaining notes are on the crystal's structure and ground state.", "The ground state's band edges weren't searched for again with spin–orbit coupling, so its gap with that may be too wide."]}, "run_times": {"this_property": ["HSE06 single point with band energies (18 atoms, 40 k-points, bands at 9 k-points): 45 s on 32 vCPUs (AMD EPYC).", "r²SCAN+rVV10 single point with independent-particle optics (18 atoms, 40 k-points, 20-point k-mesh for the optics, 226 bands, k·p interpolation between the k-points): 2.4 min on 4 vCPUs (AMD EPYC).", "r²SCAN+rVV10 single point with independent-particle optics (18 atoms, 40 k-points, 1 k-point for the optics, 28 empty bands): 1.7 min on 4 vCPUs (AMD EPYC).", "Together these used 41 vCPU-minutes."]}}